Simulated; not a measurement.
{"formula": "ErVF6", "space_group": "Fm-3m", "property": "magnetic ground state among collinear orders", "method": {"name": "r²SCAN+U (U = 1 eV on V)", "program": "our DFT code", "known_error": "On oxides and halides with a U in our tests, it told rightly whether a magnet has a net moment or is an antiferromagnet in 158 of 184, missed measured ordered moments by 0.3 μB on average, and gave an order to 10 of 11 that really have none. Its competing phases and elements may have used any of our builds. Put on one zero, their energies agreed within 0.13 meV per atom in nine of ten, but about one magnetic run in fifty ended in another state."}, "notes": ["The moments are spins alone, and a site's is that within a sphere whose radius is about 0.4 of its atom's shortest bond.", "Er is calculated as trivalent, with its 4f electrons held in the core, so their moment and levels are left out. Its PAW file is pslibrary's, regenerated with an added f projector that was set by agreement with VASP.", "In our tests on five chlorides and bromides, the gap in r²SCAN with a U was up to 1.5 eV too narrow. We have tested no fluoride, whose gap may be several eV too narrow."], "caution": "Some of these results are doubtful; see the notes after them.", "structure": {"cell": {"a": 8.16}, "sites": [["Er", "4a", 0, 0, 0], ["V", "4b", 0.5, 0.5, 0.5], ["F", "24e", 0.2623, 0, 0]], "relaxed_in": "r²SCAN+U (U = 1 eV on V)", "starting_structure": "a calculated one from the Open Quantum Materials Database"}, "values": {"magnetic_order_without_4f_moments": "ferromagnetic", "kind_of_order_is_decided_in_this_method": false, "net_moment_without_4f_moments_μB_per_formula_unit": 2.0, "magnetisation_without_4f_moments_T": 0.17, "site_moments_without_4f_moments_μB": {"V": 1.55}, "list_of_orders": [{"order": "spins opposed in half of the V–V pairs at 5.77 Å", "energy_meV_per_magnetic_atom": -0.3}, {"order": "spins opposed in 2/3 of the V–V pairs at 5.77 Å", "energy_meV_per_magnetic_atom": -0.2}, {"order": "parallel spins", "energy_meV_per_magnetic_atom": 0}, {"order": "no moments", "energy_meV_per_magnetic_atom": 2211}]}, "ground_state": {"method": "r²SCAN+U", "program": "our DFT code", "energy_above_hull_meV_per_atom": 52}, "notes_on_the_results": {"notes": ["By their coarse meshes of k-points, the list's energies can be several meV off.", "The magnetic order is undecided, since the lowest states are too close to rank with confidence. One of them has opposed spins and no net moment, and the values are for another.", "No state is clearly lower than this one, of those found from four collinear starts. The list's distances and energies, per V, are from rougher runs with fewer k-points, on the structure relaxed from parallel spins. With the full k-points, and relaxed only where that promised a gain, the best other state lies 0.3 meV per V lower. That is so slight that parallel spins are shown by convention. The gap depends on the order: in r²SCAN+U and on the same k-points, another state, with opposed spins and no net moment, has a gap that is 0.12 eV wider. In the list, the state at +2211 is a metal.", "The electrons with a U may settle in several states, and this is the lowest that a search found in this cell. The orbitals with a U have less symmetry than the starting structure, and the atoms were free to follow. A run that starts from free atoms' orbitals, with high parallel spins, ends instead in a metal. That lies 69 meV per atom above the lowest state that a search of the orbitals finds, with both on a starting guess that a learned potential had relaxed and DFT hadn't."]}}